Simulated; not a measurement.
{"formula": "BaVF6", "space_group": "P-1", "property": "band gap", "method": {"name": "HSE06, without phonons or spin–orbit coupling", "program": "dft", "known_error": "In our tests on 44 magnetic insulators of 3d metals, HSE06 missed the measured gap, mostly an edge of absorption, by 0.7 eV on average, and was usually too wide."}, "notes": ["The least direct gap is taken within one spin.", "Excitations within a partly filled d shell can absorb light far below this gap.", "Coordinates of k are in the reciprocal axes of the conventional cell.", "The remaining notes are on the crystal's structure and ground state.", "r²SCAN+U can choose the wrong magnetic order, or give one to a crystal that really has none.", "A U can give moments to a compound with one d electron that really has none, as it does the metal SrVO₃, and VO₂, whose ions really pair.", "With a U, an order of the d orbitals can distort a crystal far more than it really does."], "caution": "The crystal's structure or ground state is in some doubt; see the notes after the results.", "values": {"band_gap_eV": 3.28, "gap_type": "indirect", "valence_top_at": "zone-boundary point k = (0, 0.5, 0)", "conduction_bottom_at": "zone-boundary point k = (0.5, −0.5, 0)", "least_direct_gap_eV": 3.35, "least_direct_gap_at": "zone-boundary point k = (0.5, −0.5, 0)", "sizes_of_the_largest_moments_within_atomic_spheres_μB": {"V": 0.77}}, "structure": {"cell": {"a": 4.8, "b": 4.819, "c": 4.965, "alpha": 97.98, "beta": 98.12, "gamma": 98.08}, "sites": [["Ba", "1a", 0, 0, 0], ["V", "1h", 0.5, 0.5, 0.5], ["F", "2i", 0.1991, 0.2696, 0.5763], ["F", "2i", 0.2604, 0.5737, 0.1971], ["F", "2i", 0.4234, 0.8065, 0.7354]], "relaxed_in": "r²SCAN+U (U = 1 eV on V)", "starting_structure": "a calculated one, made by putting other elements into a structure from the Materials Project or the Crystallography Open Database and relaxing it with the learned potential PET-OMat"}, "ground_state": {"method": "r²SCAN+U", "program": "dft", "energy_above_hull_meV_per_atom": 0, "band_gap_eV": 1.34, "magnetic_order": "ferromagnetic", "kind_of_order_is_decided_in_this_method": false}, "notes_on_the_results": {"notes": ["Both edges belong to the majority spin.", "The remaining notes are on the crystal's structure and ground state.", "The crystal's relaxation began in space group R-3 with 8 atoms in the primitive cell, and didn't keep that symmetry.", "The magnetic order is undecided, since the lowest states are too close to rank with confidence.", "The gap depends on the order: in r²SCAN+U and on the same k-points, another state, with opposed spins and no net moment, has a gap that is 0.11 eV wider."]}, "run_times": {"this_property": ["HSE06 single point with band energies (8 atoms, 75 k-points, bands at 8 k-points, spin-polarised): 45 s on 16 vCPUs (AMD EPYC)."]}}